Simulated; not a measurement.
{"formula": "CsNaV2Br8", "space_group": "R-3", "property": "refractive index and optical absorption", "method": {"name": "r²SCAN+U+rVV10 by independent particles, moved to HSE06's gap, without excitons, local fields, phonons or spin–orbit coupling", "program": "dft", "known_error": "We have no test on magnets, and in our tests on 54 other crystals with direct gaps over 1.2 eV, it missed the refractive index measured below the gap by 3% on average."}, "notes": ["In a magnet one shift for all transitions is crude, and those within an ion's own shell, which colour many such crystals, are missing.", "The onsets share the error of HSE06's gap. In our tests on 44 magnetic insulators of 3d metals, HSE06 missed the measured gap, mostly an edge of absorption, by 0.7 eV on average, and was usually too wide.", "Coordinates of k are in the reciprocal axes of the conventional cell.", "The remaining notes are on the crystal's structure and ground state.", "In our tests on five chlorides and bromides, the gap in r²SCAN with a U was up to 1.5 eV too narrow.", "r²SCAN+U+rVV10 can choose the wrong magnetic order, or give one to a crystal that really has none."], "caution": "The crystal's structure or ground state is in some doubt; see the notes after the results.", "values": {"refractive_index_at_long_wavelengths": 1.82, "electronic_permittivity": 3.32, "refractive_index_at_589_nm": 1.88, "refractive_index_at_589_nm_by_polarisation": {"across c": 1.89, "along c": 1.88}, "birefringence_at_long_wavelengths": 0.008, "birefringence_at_589_nm": 0.01, "abbe_number": 16, "onset_of_direct_absorption_at_1_per_μm_eV": 3.22, "onset_above_band_gap_eV": 0.04, "onset_of_direct_absorption_at_10_per_μm_eV": 3.31, "direct_absorption_at_589_nm_per_μm": 0, "efficiency_of_an_ideal_solar_cell_0.5_μm_thick_by_direct_absorption_percent": 2.5}, "structure": {"cell": {"a": 6.86, "c": 29.091}, "sites": [["Cs", "3a", 0, 0, 0], ["Na", "3b", 0, 0, 0.5], ["V", "6c", 0, 0, 0.2499], ["Br", "6c", 0, 0, 0.3316], ["Br", "18f", -0.0083, 0.3444, 0.441]], "relaxed_in": "r²SCAN+U+rVV10 (U = 1 eV on V)", "starting_structure": "a calculated one from the Alexandria database"}, "ground_state": {"method": "r²SCAN+U+rVV10", "program": "dft", "energy_above_hull_meV_per_atom": 81, "magnetic_order": "ferromagnetic", "kind_of_order_is_decided_in_this_method": false}, "notes_on_the_results": {"notes": ["Every transition is moved up by 1.14 eV, which makes the least direct gap 3.18 eV, as in HSE06. That is also its band gap.", "The transition across r²SCAN+U+rVV10's least direct gap, at a point near k = (0.01, 0.44, 1.31), is weak: its Kane energy 2|p|²/m is 0.01 eV, as a mean over polarisations (0.02 across c and 0.00 along c). The first transition at that point whose mean Kane energy is 1 eV or more lies 2.31 eV higher.", "The polarisations' onsets lie close together: their spread, from where one reaches 1 per μm to where all do, is 0.04 eV.", "Up to 10 eV, the mean ε₂, smoothed by 0.1 eV, has 6 peaks, of which the lowest in energy and the most prominent are 1.4 at 3.4 eV, 3.7 at 6.2 eV, 3.5 at 7.1 eV and 2.7 at 7.9 eV.", "Sunlight (AM1.5G) offers 1.1 mA/cm² above the band gap of 3.18 eV, of which a film 500 nm thick on a mirror, with no reflection at its front, absorbs 0.9. With only the radiative loss of a perfect absorber with that gap, a film's efficiency would be 2.5%.", "The remaining notes are on the crystal's structure and ground state.", "The magnetic order is undecided, since the lowest states are too close to rank with confidence.", "The gap depends on the order: in r²SCAN+U+rVV10 and on the same k-points, another state, with opposed spins and no net moment, has a gap that is 0.06 eV wider."]}, "run_times": {"this_property": ["HSE06 single point with band energies (12 atoms, 25 k-points, bands at 5 k-points, spin-polarised): 79 s on 16 vCPUs (Intel Xeon).", "r²SCAN+U+rVV10 single point with independent-particle optics (12 atoms, 128 k-points, 131 bands, k·p interpolation between the k-points, spin-polarised): 44 s on 16 vCPUs (Intel Xeon).", "r²SCAN+U+rVV10 single point with independent-particle optics (12 atoms, 128 k-points, 1 k-point for the optics, 34 empty bands, spin-polarised): 44 s on 16 vCPUs (Intel Xeon).", "Together these used 45 vCPU-minutes."]}}